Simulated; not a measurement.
{"formula": "Mn2FeMoO6", "space_group": "P1", "property": "surface energy and band edges", "of": {"face": "(0 0 1)", "terminations": ["Fe, with 3 O at 0.89 Å beneath it as cut", "Mn, with 3 O at 0.69 Å beneath it as cut"]}, "method": {"name": "r²SCAN+U (U = 1.7 eV on Mn, 2.5 eV on Fe and 2.7 eV on Mo) on a slab, with HSE06 for the band edges that are marked so", "program": "dft"}, "notes": ["The cut breaks 12.6 Fe–O (2.08 to 2.28 Å) and 12.6 Mn–O (2.24 to 2.30 Å) bonds per nm², for the two new faces together.", "The slab's two sides differ, so its energy and stress are their means, and any pair of numbers is in the order of the terminations.", "The slab is bare and stoichiometric. A learned potential (PET-OMat) chose its cut and starting positions, from which r²SCAN+U relaxed it, with its middle held.", "The remaining notes are on the crystal's structure and ground state.", "The gap in r²SCAN+U may be too narrow, but a U on Mo or W can also open a gap in a crystal that is really a metal.", "r²SCAN+U can choose the wrong magnetic order, or give one to a crystal that really has none.", "With a U, an order of the d orbitals can distort a crystal far more than it really does."], "caution": "Some of these results are doubtful; see the notes after them.", "values": {"mean_surface_energy_J_per_m2": null, "ionisation_energy_eV": null, "electron_affinity_eV": null}, "structure": {"cell": {"a": 5.227, "b": 5.237, "c": 5.523, "alpha": 90.73, "beta": 118.04, "gamma": 119.35}, "sites": [["Mn", "1a", 0, 0, 0], ["Mn", "1a", 0.001, 0.4873, 0.5046], ["Fe", "1a", 0.4539, 0.2217, 0.6693], ["Mo", "1a", 0.4357, 0.7104, 0.1523], ["O", "1a", 0.2652, 0.3296, 0.8562], ["O", "1a", 0.2646, 0.428, 0.35], ["O", "1a", 0.5112, 0.071, 0.3602], ["O", "1a", 0.5166, 0.9303, 0.8625], ["O", "1a", 0.8862, 0.8158, 0.3556], ["O", "1a", 0.9313, 0.5858, 0.8676]], "relaxed_in": "r²SCAN+U (U = 1.7 eV on Mn, 2.5 eV on Fe and 2.7 eV on Mo)", "starting_structure": "a calculated one from the Open Quantum Materials Database", "slab": {"atoms": 50, "thickness_A": 23.1, "surface_cell": {"a": 5.23, "b": 5.24, "gamma": 119.3}}}, "ground_state": {"method": "r²SCAN+U", "program": "dft", "energy_above_hull_meV_per_atom": 68, "magnetic_order": "ferrimagnetic"}, "notes_on_the_results": {"notes": ["Those differ slightly, which adds to the error of any difference between the runs, and can by itself fail a check.", "The slab, or the cell that it's set against, may not have kept the crystal's state of spins and orbitals, since the slab has under a quarter of that cell's gap. So its figures are unreliable, and none is given as a value.", "In the slab's middle, the orbitals that have a U started from the crystal's own filling. Near its faces they went on from a thinner slab's, which had started from that too. The free atoms were slightly shaken. Some or all of the outer Fe, Mn and Mo ions ended in another filling than the crystal's. The outer ions' other fillings weren't searched, and one may lie lower.", "The remaining notes are on the crystal's structure and ground state.", "The crystal's relaxation began in space group R3 with 10 atoms in the primitive cell, and didn't keep that symmetry.", "In rougher runs, whose k-points may differ, another magnetic order lies only 3.7 meV per Mn or Fe or Mo atom above the one that is given, and has a gap in r²SCAN+U that is about 0.4 eV wider."], "on_the_method": {"known_error": "None applies, since it gives no value."}}, "run_times": {"this_property": ["The learned potential PET-OMat, first guess at the structure, which DFT may not use (10 atoms): 9 s on 4 vCPUs (AMD EPYC).", "The learned potential PET-OMat, screening and relaxations of candidate slabs, 3 runs (at most 96 atoms): from 2.0 min (1 face) to 4.8 min (15 faces) on 16 vCPUs, summing to 9.8 min.", "r²SCAN+U single point, 2 runs (50 atoms, 36 k-points, spin-polarised, cell with vacuum): 19 to 40 min each on 16 vCPUs.", "r²SCAN+U single point, 5 runs (spin-polarised, cell with vacuum): from 66 min (50 atoms, 110 k-points) to 2.1 h (100 atoms, 24 k-points) on 32 vCPUs (Intel Xeon), summing to 7.8 h.", "r²SCAN+U single point, 12 runs (spin-polarised): from 17 s (10 atoms, 288 k-points) to 12 min (50 atoms, 36 k-points, cell with vacuum) on 16 vCPUs, summing to 38 min.", "r²SCAN+U relaxation in a fixed cell (30 atoms, 25 k-points, spin-polarised, cell with vacuum, 14 steps): 24 min on 16 vCPUs (Intel Xeon).", "r²SCAN+U relaxation in a fixed cell, 4 runs (spin-polarised): from 2.2 min (10 atoms, 288 k-points, 7 steps) to 23 min (50 atoms, 49 k-points, cell with vacuum, 10 steps) on 16 vCPUs (Intel Xeon), summing to 38 min.", "r²SCAN+U single point with band energies, 2 runs (spin-polarised): 13 s (10 atoms, 210 k-points, bands at 1 k-point) and 10 min (50 atoms, 121 k-points, bands at 38 k-points, cell with vacuum) on 16 vCPUs.", "r²SCAN+U single point with band energies (10 atoms, 4×4×4 k-mesh, bands at 1 k-point, spin-polarised): 25 s on 4 vCPUs (Intel Xeon).", "HSE06 single point with band energies, 2 runs (10 atoms, 4×4×4 k-mesh, bands at 5 k-points, spin-polarised): 25 to 31 s each on 16 vCPUs (AMD EPYC).", "PBEsol+U single point, 2 runs (10 atoms, 3×3×3 k-mesh, spin-polarised): 7 to 11 s each on 4 vCPUs (Intel Xeon).", "PBEsol+U search for the lowest filling of the orbitals (10 atoms, 3×3×3 k-mesh, spin-polarised, light settings): 60 s on 4 vCPUs (Intel Xeon).", "HSE06 single point (30 atoms, 16 k-points, spin-polarised, cell with vacuum): 73 min on 16 vCPUs (AMD EPYC).", "r²SCAN+U single point, out of memory, 3 runs (spin-polarised, cell with vacuum): from 8 s (50 atoms, 110 k-points) to 44 s (100 atoms, 60 k-points) on 32 vCPUs (Intel Xeon), summing to 77 s.", "r²SCAN+U single point, with its SCF unconverged, 3 runs (spin-polarised, cell with vacuum): from 1.8 h (50 atoms, 110 k-points) to 4.5 h (100 atoms, 60 k-points) on 32 vCPUs (Intel Xeon), summing to 9.3 h.", "Together these used 615 vCPU-hours.", "These runs were for 5 cuts of its faces together."]}}